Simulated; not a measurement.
{"material": "amorphous SiO₂/largely crystalline HfO₂ with an oxide layer of 50% Nb and 50% Sn", "family": "dipole layers between amorphous silica and largely crystalline hafnia", "design": {"dopant": "Sn", "codopant": "Nb", "share": 50}, "added_cations_1e14_per_cm2": {"Nb": 3.63, "Sn": 3.63}, "method": "Learned potentials made this structure. NEP89 quenched the two films, and PET-MAD relaxed them, and then, with every mass set to 25 u, melted the middle of the stack at 5000 K, held it at 3200 K for 4.5 ps, cooled it to 1400 K in 9 ps and then to 100 K, and relaxed it. r²SCAN at 500 eV (PAW, Γ point, dipole correction) then relaxed it for up to 12 steps, towards 0.12 eV/Å. Atoms tagged 0 stayed where the potentials put them, and those tagged 2 moved as one body. The undoped stacks' and crystalline oxides' values were calculated beforehand in the DFT code, with the same PAW files. A threshold shift is the vacuum step of a blank, which is the same stack with a layer of HfO₂, less this stack's.", "check_against_measurements": "This method missed its check: for six elements, differences between mean shifts were 0.32 V off, where 0.25 was allowed and predicting no change gives 0.44. That supports a large change's direction, and not its size. The other quantities are unchecked. No measured shift was compared for Nb. No measured shift was compared for Sn.", "limits": "There is no silicon channel, gate metal or fixed charge, and the layer was put at the interface by hand. The potentials have no explicit long-range electrostatics. PET-MAD's energies favour large dipoles more than r²SCAN's do, so it probably exaggerates differences between layers. The slab's free faces can set its gap. The melt's height is fixed by an assumed volume for each oxide, which the added thickness mostly repeats.", "note": "This is one small glass. Its step scatters from glass to glass by 0.6 to 1.2 V, depending on the layer, so only the mean of many is a prediction. A state's shares are as the DFT code divides it among the atoms, and another division would give other shares.", "zero_of_the_shifts": "The blank only adds HfO₂ to HfO₂, which should shift nothing, yet its vacuum step lies 0.26 ± 0.05 V from that of the stack with no layer, for an unknown cause. So the zero of these shifts is unsure by about that much, and those from the blank were mostly more negative than the measured ones. This layer's mean shift is negative from the blank and positive from the stack with no layer, so the calculation doesn't show which way it moves a threshold.", "threshold_shift_of_all_cells_V": {"mean": -0.095, "standard_error": 0.073, "cells": 119, "mean_from_the_stack_with_no_layer": 0.182}, "left_out_of_the_mean_because": "the gap was under 0.2 eV", "r2SCAN": {"vacuum_step_hafnia_less_silica_eV": -1.053, "slab_gap_eV": 0.021, "highest_filled_state_shares": {"O": 0.69, "Si": 0.02, "Hf": 0.01, "Nb": 0.0, "Sn": 0.28}, "lowest_empty_state_shares": {"O": 0.93, "Si": 0.01, "Hf": 0.03, "Nb": 0.0, "Sn": 0.04}, "threshold_shift_V": 0.077, "largest_force_left_eV_per_angstrom": 0.104, "dopants": {"Nb": {"effective_coordination_number": 4.6, "oxygen_bond_angstrom": 1.925, "share_of_its_oxygens_on_Si": 0.06, "share_of_its_oxygens_on_Hf": 0.69}, "Sn": {"effective_coordination_number": 4.34, "oxygen_bond_angstrom": 2.012, "share_of_its_oxygens_on_Si": 0.28, "share_of_its_oxygens_on_Hf": 0.67}}, "Si_O_Si_bridges": 42, "oxygens_on_one_Si": 12, "O_O_bonds": 0}, "structure_from_the_learned_potentials": {"cell_angstrom": [10.5, 10.5, 30.0], "elements": "O O O O O O Si O Si Si Si O O O O O Si Si Si O O O O O O Si Si Si O O O Si O O O O Si O O O O Si O O O O Si Si O O Si Si O O Si O O O O O Si Si Si Si O O O Si O O O Si O O Hf O O Hf O Hf O O O Hf O Hf O O O O Hf O Hf Hf Hf Hf O O O O O O Hf O O O Hf O Hf O O O O Hf O O Hf Hf O O O Hf O O Hf O Hf O O O Hf Hf O O O Hf Hf O O O O Hf O O Nb Sn O O O O Sn O O O O O O O O O O Nb O Nb O O Sn Nb Sn O", "tags": "10111001101101000101001001100010000101111001000010001111001111100101010121112212222122111221211121121122211112112222121221122112211122122111222111111111111111111111111111", "positions_angstrom": [[4.241, 3.732, 18.281], [5.072, 6.774, 6.631], [5.912, 5.909, 9.904], [7.781, 9.785, 12.382], [4.014, 9.892, 12.781], [7.881, 7.636, 6.294], [1.552, 8.604, 6.636], [6.183, 8.211, 13.333], [4.432, 5.27, 9.831], [4.148, 9.952, 6.469], [7.901, 0.703, 11.679], [3.541, 6.122, 10.876], [2.979, 3.093, 6.538], [3.863, 1.999, 12.489], [3.766, 5.393, 8.361], [9.77, 1.144, 8.726], [4.413, 2.364, 6.77], [4.801, 8.452, 12.486], [8.202, 1.289, 9.13], [4.462, 3.75, 10.393], [1.189, 4.68, 8.12], [5.832, 3.13, 6.462], [1.698, 0.665, 12.134], [2.469, 7.542, 7.501], [9.342, 5.638, 5.573], [2.057, 5.699, 11.4], [3.28, 0.584, 11.938], [9.357, 4.074, 6.02], [6.7, 7.83, 8.486], [0.802, 9.751, 7.5], [1.158, 6.296, 10.192], [0.252, 5.694, 8.981], [4.373, 0.968, 5.922], [9.897, 6.681, 7.981], [2.63, 5.498, 6.038], [7.616, 7.507, 11.07], [3.447, 0.871, 8.923], [7.944, 2.633, 9.963], [0.56, 9.965, 10.16], [4.939, 4.122, 12.966], [5.824, 0.866, 15.028], [7.42, 2.819, 6.742], [1.883, 1.278, 8.74], [2.322, 4.101, 11.772], [0.444, 3.66, 5.932], [4.423, 2.023, 8.358], [1.805, 4.212, 6.663], [0.62, 0.262, 8.739], [6.914, 1.772, 12.36], [3.784, 10.035, 8.062], [9.432, 7.019, 6.44], [6.34, 7.835, 6.908], [5.204, 8.325, 10.889], [9.677, 4.832, 9.781], [6.36, 7.477, 10.052], [1.564, 6.272, 12.825], [8.34, 2.939, 5.334], [7.462, 1.465, 7.675], [3.814, 7.374, 13.104], [3.771, 0.472, 10.428], [3.868, 3.555, 11.912], [7.683, 8.21, 12.562], [2.481, 7.015, 13.943], [3.541, 6.37, 7.086], [8.438, 3.956, 7.418], [7.596, 0.173, 10.111], [2.795, 9.296, 5.764], [10.353, 0.676, 16.279], [5.598, 9.187, 6.344], [9.528, 1.07, 11.728], [0.24, 7.899, 5.897], [0.263, 10.48, 11.697], [7.724, 3.096, 22.648], [8.942, 2.992, 18.53], [3.092, 6.746, 20.044], [9.083, 1.628, 15.933], [7.724, 10.097, 22.649], [3.885, 1.342, 23.146], [1.64, 3.158, 19.55], [1.22, 6.591, 24.241], [7.768, 1.344, 24.606], [10.252, 6.593, 22.847], [10.251, 3.093, 22.849], [6.046, 4.94, 18.433], [2.515, 4.842, 24.617], [1.22, 3.091, 24.241], [10.047, 9.616, 16.654], [6.425, 9.166, 20.173], [6.366, 3.665, 20.006], [7.767, 4.844, 24.604], [6.475, 3.091, 24.235], [4.012, 8.287, 21.11], [9.138, 4.842, 23.133], [0.471, 3.345, 17.986], [2.642, 9.963, 15.415], [3.865, 10.048, 19.932], [0.074, 1.342, 24.661], [9.546, 7.682, 18.362], [6.529, 2.841, 17.32], [5.328, 1.341, 24.666], [7.665, 6.221, 19.536], [7.558, 5.143, 17.089], [1.221, 10.091, 24.241], [0.073, 4.843, 24.663], [2.474, 6.595, 22.659], [1.759, 3.736, 16.576], [9.821, 6.554, 20.088], [9.31, 4.786, 21.033], [3.478, 3.092, 20.087], [10.25, 10.091, 22.85], [7.376, 7.744, 16.536], [3.902, 1.36, 21.038], [4.998, 10.092, 22.854], [6.474, 6.591, 24.234], [2.515, 1.345, 24.618], [5.327, 8.341, 24.666], [3.506, 4.486, 16.477], [9.138, 1.342, 23.134], [1.112, 7.509, 19.971], [2.473, 3.096, 22.658], [7.725, 6.596, 22.648], [6.553, 7.246, 20.775], [0.629, 1.356, 17.5], [2.515, 8.344, 24.615], [3.887, 8.341, 23.144], [8.792, 8.16, 21.039], [9.992, 8.72, 14.552], [5.327, 4.842, 24.666], [7.767, 8.343, 24.603], [6.422, 10.37, 17.187], [0.596, 9.194, 18.507], [8.206, 3.22, 20.354], [0.073, 8.34, 24.663], [4.998, 3.092, 22.854], [10.093, 6.995, 15.702], [6.475, 10.09, 24.236], [9.138, 8.342, 23.133], [2.724, 6.083, 18.154], [8.582, 1.378, 21.033], [3.514, 4.89, 20.964], [4.999, 6.591, 22.852], [3.885, 4.841, 23.145], [2.473, 10.098, 22.659], [4.609, 0.958, 18.623], [9.137, 6.3, 17.075], [8.166, 10.034, 20.45], [2.077, 8.871, 16.94], [8.734, 7.504, 13.502], [3.435, 0.987, 16.285], [10.242, 5.361, 18.485], [3.679, 7.473, 16.988], [8.2, 9.706, 14.901], [9.712, 4.373, 16.301], [4.639, 3.131, 15.555], [1.714, 8.366, 14.363], [4.506, 8.802, 15.652], [9.652, 10.226, 19.267], [5.189, 6.292, 19.725], [3.965, 8.362, 18.724], [7.412, 3.505, 14.674], [2.013, 10.145, 19.532], [5.188, 1.452, 16.901], [2.909, 6.219, 15.297], [6.65, 9.205, 15.757], [5.009, 5.93, 16.925], [10.448, 9.292, 12.678], [5.828, 2.547, 13.907], [8.183, 3.272, 16.319], [8.315, 4.24, 11.098], [0.809, 0.317, 14.976]]}, "structure_after_r2SCAN": {"cell_angstrom": [10.5, 10.5, 30.0], "elements": "O O O O O O Si O Si Si Si O O O O O Si Si Si O O O O O O Si Si Si O O O Si O O O O Si O O O O Si O O O O Si Si O O Si Si O O Si O O O O O Si Si Si Si O O O Si O O O Si O O Hf O O Hf O Hf O O O Hf O Hf O O O O Hf O Hf Hf Hf Hf O O O O O O Hf O O O Hf O Hf O O O O Hf O O Hf Hf O O O Hf O O Hf O Hf O O O Hf Hf O O O Hf Hf O O O O Hf O O Nb Sn O O O O Sn O O O O O O O O O O Nb O Nb O O Sn Nb Sn O", "tags": "10111001101101000101001001100010000101111001000010001111001111100101010121112212222122111221211121121122211112112222121221122112211122122111222111111111111111111111111111", "positions_angstrom": [[4.619, 3.75, 18.193], [5.072, 6.774, 6.631], [5.931, 5.871, 9.888], [8.003, 9.654, 12.308], [4.118, 9.874, 12.807], [7.881, 7.636, 6.294], [1.552, 8.604, 6.636], [6.322, 8.187, 13.291], [4.436, 5.255, 9.822], [4.148, 9.952, 6.469], [8.045, 0.611, 11.692], [3.545, 6.136, 10.843], [2.979, 3.093, 6.538], [3.988, 1.967, 12.508], [3.766, 5.393, 8.361], [9.77, 1.144, 8.726], [4.413, 2.364, 6.77], [4.919, 8.427, 12.487], [8.202, 1.289, 9.13], [4.5, 3.744, 10.408], [1.189, 4.68, 8.12], [5.832, 3.13, 6.462], [1.808, 0.662, 12.091], [2.469, 7.542, 7.501], [9.342, 5.638, 5.573], [2.115, 5.667, 11.459], [3.387, 0.577, 11.933], [9.357, 4.074, 6.02], [6.7, 7.83, 8.486], [0.802, 9.751, 7.5], [1.106, 6.176, 10.287], [0.252, 5.694, 8.981], [4.373, 0.968, 5.922], [9.897, 6.681, 7.981], [2.63, 5.498, 6.038], [7.674, 7.393, 11.027], [3.447, 0.871, 8.923], [7.915, 2.65, 9.936], [0.603, 9.935, 10.145], [5.165, 4.059, 12.953], [6.055, 0.799, 15.001], [7.42, 2.819, 6.742], [1.883, 1.278, 8.74], [2.468, 4.106, 11.902], [0.444, 3.66, 5.932], [4.423, 2.023, 8.358], [1.805, 4.212, 6.663], [0.62, 0.262, 8.739], [7.063, 1.676, 12.38], [3.784, 10.035, 8.062], [9.432, 7.019, 6.44], [6.34, 7.835, 6.908], [5.273, 8.301, 10.887], [9.618, 4.801, 9.706], [6.393, 7.433, 10.034], [1.66, 6.293, 12.88], [8.34, 2.939, 5.334], [7.462, 1.465, 7.675], [3.954, 7.334, 13.105], [3.842, 0.461, 10.416], [4.011, 3.525, 11.959], [7.798, 8.097, 12.512], [2.63, 7.003, 13.974], [3.541, 6.37, 7.086], [8.438, 3.956, 7.418], [7.654, 0.166, 10.127], [2.795, 9.296, 5.764], [10.818, 0.688, 16.162], [5.598, 9.187, 6.344], [9.647, 1.031, 11.731], [0.24, 7.899, 5.897], [0.39, 10.452, 11.688], [7.948, 3.092, 22.628], [9.271, 2.956, 18.558], [3.373, 6.708, 20.042], [9.524, 1.625, 15.889], [7.948, 10.093, 22.628], [4.109, 1.338, 23.125], [2.122, 3.064, 19.503], [1.444, 6.587, 24.22], [7.992, 1.34, 24.585], [10.476, 6.589, 22.826], [10.475, 3.089, 22.828], [6.38, 4.985, 18.354], [2.739, 4.838, 24.596], [1.444, 3.087, 24.221], [10.48, 9.59, 16.386], [6.661, 9.157, 20.184], [6.615, 3.676, 19.943], [7.991, 4.839, 24.583], [6.699, 3.086, 24.215], [4.249, 8.261, 21.074], [9.362, 4.838, 23.113], [0.825, 3.193, 18.053], [3.052, 9.984, 15.324], [4.214, 10.056, 19.971], [0.298, 1.338, 24.641], [9.991, 7.625, 18.247], [6.908, 2.775, 17.278], [5.552, 1.337, 24.646], [7.972, 6.244, 19.441], [7.914, 5.102, 17.014], [1.445, 10.086, 24.221], [0.297, 4.839, 24.642], [2.698, 6.591, 22.639], [2.086, 3.57, 16.619], [10.163, 6.542, 20.03], [9.526, 4.801, 21.007], [3.976, 3.065, 20.023], [10.474, 10.087, 22.83], [7.738, 7.73, 16.476], [4.185, 1.337, 21.045], [5.222, 10.087, 22.833], [6.698, 6.586, 24.214], [2.739, 1.341, 24.597], [5.551, 8.336, 24.646], [3.763, 4.445, 16.452], [9.362, 1.338, 23.113], [1.445, 7.47, 19.961], [2.697, 3.092, 22.638], [7.949, 6.591, 22.628], [6.874, 7.224, 20.732], [0.933, 1.133, 17.592], [2.739, 8.34, 24.595], [4.111, 8.337, 23.123], [9.043, 8.144, 20.994], [10.144, 8.545, 14.484], [5.551, 4.837, 24.646], [7.991, 8.339, 24.582], [6.729, 10.326, 17.185], [0.896, 9.305, 18.396], [8.458, 3.213, 20.342], [0.297, 8.336, 24.643], [5.222, 3.087, 22.833], [10.4, 6.833, 15.594], [6.699, 10.086, 24.215], [9.362, 8.337, 23.112], [3.064, 6.059, 18.107], [8.869, 1.36, 21.002], [3.838, 4.868, 20.931], [5.223, 6.586, 22.831], [4.109, 4.837, 23.124], [2.697, 10.094, 22.639], [5.015, 1.018, 18.726], [9.553, 6.166, 17.042], [8.414, 10.023, 20.443], [2.465, 8.885, 16.896], [8.853, 7.37, 13.435], [3.786, 0.88, 16.447], [10.629, 5.266, 18.513], [3.989, 7.444, 16.928], [8.454, 9.692, 14.805], [10.089, 4.284, 16.316], [4.916, 3.064, 15.563], [1.918, 8.38, 14.418], [4.851, 8.738, 15.602], [9.837, 10.125, 19.176], [5.482, 6.33, 19.646], [4.289, 8.372, 18.668], [7.718, 3.414, 14.642], [2.374, 10.082, 19.489], [5.542, 1.399, 16.935], [3.116, 6.18, 15.295], [6.942, 9.153, 15.731], [5.322, 5.91, 16.84], [10.655, 9.268, 12.705], [6.072, 2.511, 13.929], [8.533, 3.214, 16.285], [8.29, 4.232, 11.036], [1.423, 0.602, 14.977]]}, "run_times": ["melt and quench of 2 cells with the learned potential PET-MAD, 64 runs (170 atoms): 2,131 to 8,545 s each on 4 vCPUs (AMD EPYC, Intel Xeon).", "r²SCAN relaxation, 128 runs (170 atoms): 104 to 881 s each on 16 vCPUs (AMD EPYC, Intel Xeon).", "HSE06 single point, 3 runs (170 atoms): 659 to 1,040 s each on 16 vCPUs (AMD EPYC, Intel Xeon)."]}